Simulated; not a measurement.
{"formula": "RhNpRuO6", "space_group": "P-31c", "property": "a calculation that gave no result", "of": {"calculation": "a fit to the energies of spin orders", "settings": {"transition": "Curie"}}, "method": {"name": "a fit to the energies of spin orders, for the crystal as relaxed in r²SCAN+U (U = 1 eV on Np)", "program": "The DFT code for the ground state"}, "notes": ["The remaining notes are on the crystal's structure and ground state.", "The ground state's moments on neptunium are the spins alone, without the orbital moments that spin–orbit coupling brings. The real moments on neptunium, and their order, may be quite different, or they may vanish.", "r²SCAN+U can choose the wrong magnetic order, or give one to a crystal that really has none."], "caution": "The crystal's structure or ground state is in some doubt; see the notes after the results.", "structure": {"cell": {"a": 5.138, "c": 8.995}, "sites": [["Rh", "2c", "1/3", "2/3", 0.25], ["Np", "2d", "2/3", "1/3", 0.25], ["Ru", "2b", 0, 0, 0], ["O", "12i", 0.009, 0.331, 0.1242]], "relaxed_in": "r²SCAN+U (U = 1 eV on Np)", "starting_structure": "a calculated one from the Alexandria database"}, "ground_state": {"method": "r²SCAN+U", "program": "dft", "energy_above_hull_meV_per_atom": 148, "magnetic_order": "ferrimagnetic"}, "notes_on_the_results": {"notes": ["The calculation in r²SCAN+U (U = 1 eV on Np) gave no ordering temperature. The couplings were to be fitted to the energies of collinear orders. 12 runs were made, in cells of up to 36 atoms, of which 3 are left out, for moments that changed their sizes or directions. The k-meshes have 54 to 144 points. That leaves too few to fix the couplings, so there are no values. Spins that turn over or change size with their order don't follow a Heisenberg model.", "The remaining notes are on the crystal's structure and ground state.", "The crystal has moments on Ru, which has no U, and in our tests on such compounds so narrow a gap in r²SCAN+U was typically a seventh of HSE06's.", "The ground state leaves out spin–orbit coupling, which is strong on Ru, and can change or remove the moments, and with them the order and any gap."]}, "run_times": {"this_calculation": ["r²SCAN+U single point, 3 runs (18 atoms, 144 k-points, spin-polarised): 1.7 to 3.0 min each on 4 vCPUs (Intel Xeon), summing to 6.5 min.", "r²SCAN+U single point, 9 runs (spin-polarised): from 53 s (18 atoms, 144 k-points) to 2.5 min (36 atoms, 54 k-points) on 16 vCPUs (Intel Xeon), summing to 15 min.", "Together these used 4.3 vCPU-hours."]}}